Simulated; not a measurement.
{"formula": "Sr4Al6O12(SO4)", "space_group": "I-43m", "property": "Seebeck coefficient against doping and temperature", "of": {"carriers": "electrons"}, "method": {"name": "Boltzmann equation at a constant relaxation time, on r²SCAN's bands with spin–orbit coupling", "program": "The DFT code and BoltzTraP2 26.3.1", "known_error": "In our only tests with gaps over 1 eV in r²SCAN, on three oxides and TiCoSb, whose gaps reach 2.2 eV, it fell short of all 14 measured coefficients, typically by a third."}, "notes": ["BoltzTraP2 interpolated the bands from 26 k-points that symmetry leaves distinct, and misses further points near the edges by about 3 meV.", "Each mass is that of one parabolic band with as many electrons and the same conductivity or Seebeck coefficient.", "While one sign of carrier conducts, the coefficient depends on how the relaxation time changes with energy, and not on its length. The second set of values has scattering in proportion to the density of states, which in doped crystals missed measurements by more, nearly always falling short, and sometimes had the wrong sign.", "The highest power factor is sought among the dopings of 10¹⁷ to 10²¹ per cm³ that give the coefficient the carriers' own sign, and leave the Fermi level within 0.5 eV of the gap.", "Doping only moves the Fermi level in the static crystal's bands, which is crude at 10²¹ per cm³. Phonon drag and polarons are left out, and whether the crystal can be so doped or so heated isn't calculated.", "The remaining notes are on the crystal's structure and ground state.", "The gap in r²SCAN is typically 20 to 30% too narrow, by our tests."], "caution": "Some of these results are doubtful; see the notes after them.", "values": {"net_doping_per_cm3": [1e+18, 1e+19, 1e+20, 1e+21], "seebeck_coefficient_microvolt_per_K": {"300 K": [-406, -215, -69, null], "600 K": [-495, -300, -125, null], "900 K": [-549, -352, -167, null]}, "seebeck_coefficient_with_scattering_by_density_of_states_microvolt_per_K": {"300 K": [-357, -172, -46, null], "600 K": [-447, -254, -89, null], "900 K": [-499, -303, -125, null]}, "conductivity_over_relaxation_time_1e18_per_ohm_m_s": {"300 K": [0.055, 0.55, 5.3, null], "600 K": [0.054, 0.54, 5.2, null], "900 K": [0.053, 0.52, 5.1, null]}, "fermi_level_above_the_conduction_band_bottom_eV": {"300 K": [-0.06, 0.01, 0.15, null], "600 K": [-0.17, -0.04, 0.13, null], "900 K": [-0.3, -0.12, 0.11, null]}, "conductivity_mass_in_electron_masses": {"300 K": [0.51, 0.51, 0.53, null], "600 K": [0.52, 0.53, 0.54, null], "900 K": [0.54, 0.54, 0.55, null]}, "seebeck_mass_in_electron_masses": {"300 K": [0.5, 0.51, 0.51, null], "600 K": [0.51, 0.51, 0.51, null], "900 K": [0.51, 0.51, 0.52, null]}, "highest_power_factor_over_relaxation_time_1e10_W_per_m_K2_s": {"300 K": 3.0, "600 K": 8.2, "900 K": 15}, "doping_at_that_power_factor_per_cm3": {"300 K": 3e+19, "600 K": 9e+19, "900 K": 2e+20}, "seebeck_coefficient_at_that_power_factor_microvolt_per_K": {"300 K": -129, "600 K": -135, "900 K": -134}, "gap_of_these_bands_eV": 4.62}, "structure": {"cell": {"a": 9.494}, "sites": [["Sr", "8c", 0.2374, 0.2374, 0.2374], ["Al", "12d", 0.25, 0.5, 0], ["S", "2a", 0, 0, 0], ["O", "8c", 0.0899, 0.0899, 0.0899], ["O", "24g", 0.1588, 0.1588, 0.4902]], "relaxed_in": "r²SCAN", "starting_structure": "a calculated one from the Open Quantum Materials Database"}, "ground_state": {"method": "r²SCAN", "program": "dft", "energy_above_hull_meV_per_atom": 9, "magnetic_order": "none"}, "notes_on_the_results": {"notes": ["The bands have a gap of 4.62 eV, against a gap of 4.62 eV without spin–orbit coupling.", "Within 0.3 eV of their bottom, the conduction bands have minima at Γ (one valley).", "A null Seebeck coefficient at one doping is where the Fermi level would lie over 0.5 eV beyond the gap, which wasn't calculated.", "The remaining notes are on the crystal's structure and ground state.", "The crystal lies 9 meV per atom above another structure of this formula, in space group Aem2."]}, "run_times": {"this_property": ["r²SCAN+SOC single point with band energies, 3 runs (27 atoms, 3×3×3 k-mesh): from 22 s (bands at 8 k-points) to 45 s (bands at 28 k-points) on 16 vCPUs (AMD EPYC), summing to 90 s.", "BoltzTraP2, band interpolation and Boltzmann transport (27 atoms, 34 bands, 26 irreducible k-points): 7 s on 4 vCPUs (AMD EPYC).", "BoltzTraP2, band interpolation and search for valleys (27 atoms, 34 bands, 26 irreducible k-points): 2 s on 4 vCPUs (AMD EPYC).", "Together these used 25 vCPU-minutes."]}}